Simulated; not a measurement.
{"formula": "SrYGaS4", "space_group": "P2_1/m", "property": "orbital make-up of the electronic states", "method": {"name": "r²SCAN, with Löwdin's projections of the states", "program": "our DFT code", "known_error": "In our tests on 61 crystals, our DFT code and VASP agreed within 0.05 eV on a centre and 1 point on a share nine times in ten, but another choice of orbitals often changes a share by 10 to 60% of itself, and typically moves a centre by 0.1 eV, or by 0.3 for an early metal's d and 0.7 for a metal's p."}, "notes": ["Our DFT code projects the states on free atoms' orbitals, made orthogonal by Löwdin's method, and our own script averages over energy, so counts and shares are approximate.", "A shell's centre is the mean energy of the middle 80% of its filled states, over all its element's atoms, and its marks are the means around their 10% and 90% points. Its count includes its share of the bonds, so a formally empty shell has one too.", "Energies are from the valence-band top, and states are counted down to −17 eV. A shell may have gaps between its marks, so its centre is a mean and needn't be a level. Weight in a distant band can pull a mark far out, and the centre too.", "The shares of the highest filled and the lowest empty state are means over any states that are degenerate with them. Those within 0.3 eV can differ, since a flatter band nearby can outweigh that state.", "The rest of the states lies in shells that aren't named, such as most elements' outer s, or in no orbital, as between the atoms. Most metals' empty p shells aren't projected on, so their neighbours' counts and shares take in part of that weight.", "The empty d shell of Sr is projected on for the shares, and not for the counts.", "The d shells of Sr and Y are wide enough to take in part of the neighbours' states, so their weight in the filled states can be too high.", "The remaining notes are on the crystal's structure and ground state.", "The gap in r²SCAN is typically 20 to 30% too narrow, by our tests."], "values": {"filled_shells": {"Y 4d": {"electrons_per_atom": 1.7, "centre_eV": null, "lower_mark_eV": null, "upper_mark_eV": -1.2}, "Ga 4s": {"electrons_per_atom": 0.9, "centre_eV": -8.23, "lower_mark_eV": -13.2, "upper_mark_eV": -5.3}, "Ga 4p": {"electrons_per_atom": 1.8, "centre_eV": null, "lower_mark_eV": null, "upper_mark_eV": -2.4}, "S 3p": {"electrons_per_atom": 4.9, "centre_eV": -2.2, "lower_mark_eV": -4.3, "upper_mark_eV": -0.9}}, "shares_within_0.3_eV_of_the_valence_band_top_percent": {"S 3p": 96, "Y 4d": 1, "Sr 4d": 1, "the rest": 2}, "shares_within_0.3_eV_of_the_conduction_band_bottom_percent": {"Y 4d": 56, "Sr 4d": 21, "S 3p": 8, "Ga 4s": 3, "Ga 4p": 2, "the rest": 9}, "shares_of_the_highest_filled_state_percent": {"S 3p": 96, "Y 4d": 2, "the rest": 1}, "shares_of_the_lowest_empty_state_percent": {"Y 4d": 55, "Sr 4d": 24, "S 3p": 7, "Ga 4s": 3, "Ga 4p": 3, "the rest": 10}}, "structure": {"cell": {"a": 6.512, "b": 6.663, "c": 8.017, "beta": 107.15}, "sites": [["Sr", "2e", 0.2478, 0.25, 0.0599], ["Y", "2e", 0.2223, 0.25, 0.5546], ["Ga", "2e", 0.7606, 0.25, 0.6803], ["S", "2e", 0.5489, 0.25, 0.4052], ["S", "2e", 0.5599, 0.25, 0.8629], ["S", "4f", 0.0019, 0.5051, 0.7292]], "relaxed_in": "r²SCAN", "starting_structure": "a calculated one from the Alexandria database"}, "ground_state": {"method": "r²SCAN", "program": "our DFT code", "energy_above_hull_meV_per_atom": 83, "magnetic_order": "none"}, "notes_on_the_results": {"notes": ["Part of Y 4d lies far down, among the s bands, which pull its lower mark down to −11.8 eV, and can pull its centre too, which comes out at −3.52 eV, so neither is given as a value.", "Part of Ga 4p lies far down, among the s bands, which pull its lower mark down to −12.1 eV, and can pull its centre too, which comes out at −6.48 eV, so neither is given as a value."]}, "run_times": {"this_property": ["Our DFT code, r²SCAN single point with density of states, 2 runs (14 atoms, 4×4×4 k-mesh, 648-point k-mesh for the density of states): 31 to 32 s each on 16 vCPUs (AMD EPYC).", "Of these, the runs added for the analysis of the shells (methods run: r²SCAN) used 8.5 vCPU-minutes.", "Of these, the runs added for the analysis of the band edges (methods run: r²SCAN) used 8.3 vCPU-minutes.", "A calculation may also rest on runs that weren't added for it."]}}